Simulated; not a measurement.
{"formula": "CrCuAl2", "space_group": "P4/mmm", "property": "Bader charges", "method": {"name": "r²SCAN, with Bader's analysis of the density", "program": "our DFT code", "known_error": "In our tests on over 100 crystals, our DFT code's and VASP's mean charges of an element differed by 0.01 e in the median, and by about 0.3 e at most, in perchlorates, where our DFT code's match a calculation with all the electrons."}, "notes": ["A Bader charge is not an oxidation state: in a salt it's usually smaller, and in an alloy it also counts how the atoms share the space.", "Our own script averages the atoms' charges, and gives any maximum of the density on a bond between two like atoms of a non-metal or metalloid to those atoms.", "Electrons between the atoms, as in an electride, count as an atom's unless the density has a maximum there.", "The remaining notes are on the crystal's structure and ground state.", "r²SCAN puts the magnetic metals Cr, Fe and Co too low in energy beside many of their compounds, so one that has been made can seem unstable, most of all where that element is among its competing phases.", "r²SCAN can give a metal moments that are too large, or that the real one lacks, and can choose the wrong order."], "values": {"mean_charges_e": {"Cr": -0.3, "Cu": -1.24, "Al": 0.77}, "mean_basin_volumes_Å3": {"Cr": 15.1, "Cu": 17.3, "Al": 11.0}}, "structure": {"cell": {"a": 4.059, "c": 3.295}, "sites": [["Cr", "1a", 0, 0, 0], ["Cu", "1c", 0.5, 0.5, 0], ["Al", "2e", 0, 0.5, 0.5]], "relaxed_in": "r²SCAN", "starting_structure": "a calculated one from the Alexandria database"}, "ground_state": {"method": "r²SCAN", "program": "our DFT code", "energy_above_hull_meV_per_atom": 55, "magnetic_order": "antiferromagnetic"}, "run_times": {"this_property": ["Our DFT code, r²SCAN single point with Bader charges (8 atoms, 810 k-points, spin-polarised): 62 s on 4 vCPUs (AMD EPYC)."]}}